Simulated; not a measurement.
{"formula": "MnBPO", "space_group": "Pmc2_1", "property": "plasma frequency and Fermi velocity", "method": {"name": "r²SCAN", "program": "The DFT code and BoltzTraP2 26.3.1", "known_error": "In our tests on 28 metals, its plasma frequencies missed the measured ones by 13% in the median and were mostly too high, most of all in the magnets Fe and FeSn, at 1.7 and 2.6 times the measured."}, "notes": ["BoltzTraP2 interpolated the bands from 439 irreducible k-points. The sums over the Fermi surface are at 300 K, without spin–orbit coupling. The plasma frequency is Drude's, unscreened. All electrons are taken to have one mean free path λ, which isn't calculated. Correlations that make electrons heavier are left out.", "These are the figures of the magnetic order that is given, and can change much with that order.", "The remaining notes are on the crystal's structure and ground state.", "r²SCAN can give a metal moments that are too large, or that the real one lacks, and can choose the wrong order."], "caution": "Some of these results are doubtful; see the notes after them.", "values": {"plasma_frequency_eV": 0.62, "rms_fermi_velocity_1e5_m_per_s": 1.7, "resistivity_times_mean_free_path_1e-16_ohm_m2": 246, "lowest_plasma_frequency_eV": 0.55, "highest_plasma_frequency_eV": 0.68, "resistivity_times_mean_free_path_along_best_axis_1e-16_ohm_m2": 211, "resistivity_times_mean_free_path_along_worst_axis_1e-16_ohm_m2": 290}, "structure": {"cell": {"a": 3.309, "b": 6.489, "c": 4.649}, "sites": [["Mn", "2a", 0, 0.1471, 0], ["B", "2b", 0.5, 0.3999, 0.4023], ["P", "2a", 0, 0.2335, 0.5047], ["O", "2b", 0.5, 0.4098, 0.0722]], "relaxed_in": "r²SCAN", "starting_structure": "a calculated one from the Open Quantum Materials Database"}, "ground_state": {"method": "r²SCAN", "program": "dft", "energy_above_hull_meV_per_atom": 394, "magnetic_order": "antiferromagnetic"}, "notes_on_the_results": {"notes": ["The plasma frequency is 0.68 eV along b, 0.63 along c and 0.55 along a, with a root mean square of 0.62. On their own k-mesh, these sums have 0.064 states per eV and atom at the Fermi level.", "The resistivity times λ is 211 × 10⁻¹⁶ Ω m² along b, 250 along a and 290 along c, with a harmonic mean of 246.", "In this method it has few carriers, whose number rests on a slight overlap of the bands, so these figures are only rough.", "The remaining notes are on the crystal's structure and ground state.", "The ground state's bands, in r²SCAN, touch or overlap only slightly, and that functional can close a real gap."]}, "run_times": {"this_property": ["r²SCAN single point with band energies, 5 runs (16 atoms, 480 k-points, spin-polarised): from 27 s (bands at 69 k-points) to 60 s (bands at 320 k-points) on 16 vCPUs (AMD EPYC), summing to 3.9 min.", "BoltzTraP2, band interpolation and Boltzmann transport, 3 runs (16 atoms, 8 bands): from 4 s (69 irreducible k-points) to 4 s (439 irreducible k-points) on 4 vCPUs (AMD EPYC), summing to 12 s.", "Together these used 63 vCPU-minutes."]}}